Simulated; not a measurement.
{"formula": "Cu2SnS3", "space_group": "Cmc2_1", "property": "Seebeck coefficient against doping and temperature", "of": {"carriers": "holes"}, "method": {"name": "Boltzmann equation at a constant relaxation time, on r²SCAN's bands with spin–orbit coupling", "program": "The DFT code and BoltzTraP2 26.3.1", "known_error": "In our tests on six undoped semimetals at 300 K, it had the wrong sign in four, and missed the measured coefficients by 9 to 177 μV/K. In later tests with the DFT code on ScAs and WSi₂, whose bands overlap by over 1 eV, it had the right signs, and missed their small coefficients by up to 7 μV/K. In our tests on 18 doped crystals with gaps under 1 eV in r²SCAN, it missed 76 measured coefficients by 24 μV/K in the median, and nine in ten by under 100."}, "notes": ["BoltzTraP2 interpolated the bands from 136 k-points that symmetry leaves distinct, and misses further points near the edges by about 2 meV.", "The undoped values hang on the gap, and the coefficient above all on the assumption that electrons and holes have the same relaxation time.", "Each mass is that of one parabolic band with as many holes and the same conductivity or Seebeck coefficient. Those are of the holes alone, and count the undoped crystal's own among them.", "The values without an axis are for grains of all orientations side by side.", "While one sign of carrier conducts, the coefficient depends on how the relaxation time changes with energy, and not on its length. The second set of values has scattering in proportion to the density of states, which in doped crystals missed measurements by more, nearly always falling short, and sometimes had the wrong sign.", "Doping only moves the Fermi level in the static crystal's bands, which is crude at 10²¹ per cm³. Phonon drag and polarons are left out, and whether the crystal can be so doped or so heated isn't calculated.", "The remaining notes are on the crystal's structure and ground state.", "r²SCAN puts Cu's and Ag's filled d levels too high, so such a compound's gap is typically 0.6 to 1.1 eV too narrow, and can close."], "caution": "Some of these results are doubtful; see the notes after them.", "values": {"net_doping_per_cm3": [1e+18, 1e+19, 1e+20, 1e+21], "seebeck_coefficient_microvolt_per_K": {"300 K": [-70, 138, 190, 83], "600 K": [-65, -21, 226, 140], "900 K": [-62, -44, 131, 174]}, "seebeck_coefficient_with_scattering_by_density_of_states_microvolt_per_K": {"300 K": [-75, -145, -129, 30], "600 K": [-40, -56, -137, -27], "900 K": [-29, -34, -79, -115]}, "seebeck_coefficient_by_axis_microvolt_per_K": {"a": {"300 K": [-108, 67, 189, 72], "600 K": [-105, -84, 168, 131], "900 K": [-113, -105, 25, 165]}, "b": {"300 K": [-40, 168, 168, 76], "600 K": [-46, 4, 220, 128], "900 K": [-47, -29, 140, 158]}, "c": {"300 K": [-77, 131, 216, 91], "600 K": [-59, -9, 250, 151], "900 K": [-44, -24, 163, 186]}}, "conductivity_over_relaxation_time_1e18_per_ohm_m_s": {"300 K": [0.45, 0.39, 2.1, 18], "600 K": [1.6, 1.4, 2.2, 17], "900 K": [3.2, 3.1, 3.1, 16]}, "conductivity_over_relaxation_time_by_axis_1e18_per_ohm_m_s": {"a": {"300 K": [0.28, 0.19, 0.88, 6.5], "600 K": [1.2, 0.94, 0.95, 6.1], "900 K": [2.3, 2.1, 1.6, 5.7]}, "b": {"300 K": [0.5, 0.52, 2.9, 20], "600 K": [1.6, 1.5, 2.6, 18], "900 K": [3.1, 3.0, 3.3, 17]}, "c": {"300 K": [0.56, 0.45, 2.5, 27], "600 K": [2.1, 1.8, 3.0, 26], "900 K": [4.2, 4.0, 4.3, 25]}}, "undoped_seebeck_coefficient_microvolt_per_K": {"300 K": -86, "600 K": -69, "900 K": -63}, "undoped_seebeck_coefficient_with_scattering_by_density_of_states_microvolt_per_K": {"300 K": -63, "600 K": -38, "900 K": -28}, "undoped_seebeck_coefficient_by_axis_microvolt_per_K": {"a": {"300 K": -114, "600 K": -106, "900 K": -114}, "b": {"300 K": -63, "600 K": -50, "900 K": -49}, "c": {"300 K": -90, "600 K": -63, "900 K": -46}}, "undoped_conductivity_over_relaxation_time_1e18_per_ohm_m_s": {"300 K": 0.51, "600 K": 1.7, "900 K": 3.2}, "undoped_conductivity_over_relaxation_time_by_axis_1e18_per_ohm_m_s": {"a": {"300 K": 0.33, "600 K": 1.2, "900 K": 2.3}, "b": {"300 K": 0.55, "600 K": 1.7, "900 K": 3.2}, "c": {"300 K": 0.64, "600 K": 2.1, "900 K": 4.2}}, "undoped_carriers_of_each_sign_per_cm3": {"300 K": 1.6e+18, "600 K": 9e+18, "900 K": 3e+19}, "fermi_level_below_the_valence_band_top_eV": {"300 K": [-0.07, -0.03, 0.04, 0.16], "600 K": [-0.15, -0.12, -0.02, 0.14], "900 K": [-0.2, -0.19, -0.1, 0.11]}, "conductivity_mass_in_electron_masses": {"300 K": [1.2, 1.2, 1.3, 1.6], "600 K": [1.5, 1.5, 1.5, 1.7], "900 K": [1.7, 1.7, 1.7, 1.8]}, "seebeck_mass_in_electron_masses": {"300 K": [1.6, 1.7, 2.0, 2.9], "600 K": [2.3, 2.4, 2.4, 2.8], "900 K": [2.6, 2.6, 2.6, 2.7]}, "highest_power_factor_over_relaxation_time_1e10_W_per_m_K2_s": {"300 K": 12, "600 K": 33, "900 K": 48}, "doping_at_that_power_factor_per_cm3": {"300 K": 1e+21, "600 K": 1e+21, "900 K": 1e+21}, "seebeck_coefficient_at_that_power_factor_microvolt_per_K": {"300 K": 83, "600 K": 140, "900 K": 174}, "with_a_coefficient_of_at_least_100_microvolt_per_K": {"highest_power_factor_over_relaxation_time_1e10_W_per_m_K2_s": {"300 K": 12}, "doping_at_that_power_factor_per_cm3": {"300 K": 6e+20}, "seebeck_coefficient_at_that_power_factor_microvolt_per_K": {"300 K": 101}}, "gap_of_these_bands_eV": 0.03}, "structure": {"cell": {"a": 11.439, "b": 6.619, "c": 6.339}, "sites": [["Cu", "8b", 0.1693, 0.1645, 0], ["Sn", "4a", 0, 0.3158, 0.4817], ["S", "4a", 0, 0.3175, 0.8789], ["S", "8b", 0.1766, 0.1564, 0.3612]], "relaxed_in": "r²SCAN", "starting_structure": "a calculated one from the Alexandria database"}, "ground_state": {"method": "r²SCAN", "program": "dft", "energy_above_hull_meV_per_atom": 30, "magnetic_order": "none"}, "notes_on_the_results": {"notes": ["The undoped crystal's own electrons and holes change the coefficient by 10 μV/K or more up to 10¹⁹ per cm³ at 300 K, up to 10²⁰ at 600 K and up to 10²⁰ at 900 K, and the second set's often at heavier doping and lower temperature too. Those values, of which some even have their sign reversed, hang on the gap, and on giving electrons and holes the same relaxation time. r²SCAN usually makes a gap too narrow. HSE06 gives these bands a gap of 0.70 eV.", "The bands have a gap of 0.03 eV, against a gap or overlap of under 0.05 eV without spin–orbit coupling. A narrow gap or an overlap can change much with the method, and these results with it.", "Within 0.3 eV of their top, the valence bands have maxima at a point near k = (0.08, 0, 0) (one valley), at a point near k = (0.06, 0, 0) (2 valleys, 0.06 eV lower) and at Γ (one valley, 0.14 eV lower). Here k is in the reciprocal axes of the conventional cell. Valleys with a barrier of under 15 meV between them count as one.", "If the real crystal has a gap, even HSE06 may leave it too narrow or closed, since the structure was relaxed without one, which can move the bonds that set it.", "The highest power factor is sought among the dopings of 10¹⁷ to 10²¹ per cm³ that give the coefficient the carriers' own sign, and leave the Fermi level within 0.5 eV of the gap. At 300, 600 and 900 K it is still rising at one of those limits. At 300 K its coefficient is under 100 μV/K in size, so the carriers' own conduction of heat would leave a poor thermoelectric.", "The remaining notes are on the crystal's structure and ground state.", "Another structure of this formula, a measured one (COD 7246217) in space group Cc, lies 10 meV per atom below the crystal."]}, "run_times": {"this_property": ["r²SCAN+SOC single point with band energies, 4 runs (12 atoms, 240 k-points): from 19 s (bands at 14 k-points) to 2.4 min (bands at 102 k-points) on 16 vCPUs, summing to 4.5 min.", "BoltzTraP2, band interpolation and Boltzmann transport (12 atoms, 14 bands, 136 irreducible k-points): 14 s on 4 vCPUs (AMD EPYC).", "BoltzTraP2, band interpolation and search for valleys (12 atoms, 14 bands, 136 irreducible k-points): 10 s on 4 vCPUs (AMD EPYC).", "Together these used 74 vCPU-minutes."]}}